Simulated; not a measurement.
{"formula": "CuInSb2S5", "space_group": "Cmc2_1", "property": "effective masses", "method": {"name": "r²SCAN without spin–orbit coupling or phonons, as the bare bands' conductivity masses, averaged over each edge's carriers at 300 K", "program": "The DFT code and BoltzTraP2 26.3.1"}, "notes": ["A carrier's mass is the harmonic mean over directions.", "The distance to the next band is the least at one k-point, among the states within 0.1 eV of the edge.", "Spin–orbit coupling on its heavy atoms can change the masses markedly.", "Values are capped at 50 mₑ. A heavier mass is only rough, and the interpolation's noise can make it far too light.", "The remaining notes are on the crystal's structure and ground state.", "r²SCAN puts Cu's and Ag's filled d levels too high, so such a compound's gap is typically 0.6 to 1.1 eV too narrow, and can close."], "caution": "Some of these results are doubtful; see the notes after them.", "structure": {"cell": {"a": 3.748, "b": 17.716, "c": 12.089}, "sites": [["Cu", "4a", 0, 0.0635, 0], ["In", "4a", 0, 0.2774, 0.4442], ["Sb", "4a", 0, 0.3991, 0.2075], ["Sb", "4a", 0, 0.406, 0.8001], ["S", "4a", 0, 0.0042, 0.1671], ["S", "4a", 0, 0.1325, 0.4392], ["S", "4a", 0, 0.1854, 0.0698], ["S", "4a", 0, 0.2032, 0.7824], ["S", "4a", 0, 0.4647, 0.3965]], "relaxed_in": "r²SCAN", "starting_structure": "a calculated one from the Alexandria database"}, "values": {"electron_mass_mₑ": 0.3, "electron_masses_by_direction_mₑ": {"along a": 0.16, "along b": 0.48, "along c": 0.63}, "electron_density_of_states_mass_mₑ": 0.34, "effective_density_of_conduction_states_at_300_K_per_cm3": 5.1e+18, "conduction_bottom_at": "Γ", "distance_to_the_next_conduction_band_eV": 0.33, "hole_mass_mₑ": 1.1, "hole_masses_by_direction_mₑ": {"along a": 0.52, "along c": 1.4, "along b": "over 50"}, "hole_density_of_states_mass_mₑ": 2.0, "effective_density_of_valence_states_at_300_K_per_cm3": 6.9e+19, "valence_top_at": "Γ", "distance_to_the_next_valence_band_eV": 0.12}, "ground_state": {"method": "r²SCAN", "program": "dft", "energy_above_hull_meV_per_atom": 74, "magnetic_order": "none"}, "notes_on_the_results": {"notes": ["Holes, whose edge lies at Γ: 0.52 mₑ along a, 1.44 along c and 56 along b, with a harmonic mean of 1.13. Their density-of-states mass, with all bands and valleys, is 1.96 mₑ. At the edge's own wavevector, the next band lies 0.29 eV lower. Among the states within 0.1 eV of the edge, that vertical distance falls to about 0.12 eV.", "The gap of these bands, 0.73 eV, is well under HSE06's with spin–orbit coupling, 1.38, so a light band's mass is probably too light."], "on_the_method": {"known_error": "These bands' gap is far from HSE06's, which our tests don't cover, and a light band's mass can then be off by a factor of two or more."}}, "run_times": {"this_property": ["r²SCAN single point with band energies, 6 runs (18 atoms, 81 k-points): from 11 s (bands at 34 k-points) to 56 s (bands at 320 k-points) on 16 vCPUs (AMD EPYC), summing to 3.4 min.", "BoltzTraP2, band interpolation and Boltzmann transport (18 atoms, 6 bands, 575 irreducible k-points): 16 s on 4 vCPUs (Intel Xeon).", "Together these used 55 vCPU-minutes."]}}